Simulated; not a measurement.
{"formula": "Li2O2", "space_group": "P6_3/mmc", "property": "point defect", "of": {"defect": "O vacancy"}, "method": {"name": "HSE06 supercell at one k-point, with the atoms held where r²SCAN left them after a search in PBEsol, and corrected for its size", "program": "VASP 6.6.1, with our DFT code for the band gap and the permittivities, and pydefect 0.10.1 for the correction", "known_error": "Seven anion vacancies' levels were 0.5 eV from measured ones on average."}, "notes": ["Charges from +2 to −2 were calculated, in a supercell of 96 atoms whose images lie 9.8 Å apart. There, at one k-point, VASP relaxed eight defect structures with PBEsol, and then, with r²SCAN, the best at each charge that the defect held. A relaxation stops, often at its first step in the second functional, once it is predicted to gain under 4 meV more in the first or 8 meV in the second, and that gain is counted. One that runs out of steps may have up to 50 meV left. The size correction (after Kumagai and Oba) uses a static permittivity of 7.2 to 11.5 by axis.", "The remaining notes are on the crystal's structure and ground state.", "The gap in r²SCAN is typically 20 to 30% too narrow, by our tests."], "caution": "Some of these results are doubtful; see the notes after them.", "structure": {"cell": {"a": 3.112, "c": 7.595}, "sites": [["Li", "2a", 0, 0, 0], ["Li", "2c", "1/3", "2/3", 0.25], ["O", "4f", "1/3", "2/3", 0.6494]], "relaxed_in": "r²SCAN", "starting_structure": "a calculated one from the Materials Project"}, "values": {"host_band_gap_eV": 4.44, "stable_charges": null, "transition_levels": [{"charges": "0/-1", "above_valence_band_eV": null, "below_conduction_band_eV": null}, {"charges": "-1/-2", "above_valence_band_eV": null, "below_conduction_band_eV": null}]}, "ground_state": {"method": "r²SCAN", "program": "our DFT code", "energy_above_hull_meV_per_atom": 0, "magnetic_order": "none"}, "notes_on_the_results": {"notes": ["VASP then ran HSE06 on three of the defect's structures and on the perfect cell, with the atoms held. Those are the states that were stable in r²SCAN or might become so, and the hybrid hasn't tested any other charge. The valence-band top is the perfect cell's highest level, moved by r²SCAN's step from its k-point to the true top, and the gap of 4.4 eV is HSE06's by our DFT code.", "The study in r²SCAN has these doubts. At a charge of −1, but for the move of the conduction-band bottom to HSE06's, electrons are bound hardly more deeply than in the perfect crystal, if at all, and may lie on the host. So that charge isn't counted. A separate search, for the crystal's doping limits, found this defect lower, with a formation energy at the valence-band top of 8.63 eV at a charge of −3 and 12.30 eV at −4. So which charges are stable isn't settled, nor is any level or energy that this undercuts. Whether a charge more negative than 0 is stable isn't known, since that turns on an energy that this method can't give. The hybrid ran only on its structures, so a level beside a charge of −1, −3 and −4 isn't settled here either.", "As the Fermi level rises through the gap, the defect's charge seems to go from 0 to −1, then −2. (0/−1) isn't settled, and came out 2.29 eV above the valence-band top and 2.15 eV below the conduction-band bottom. (−1/−2) isn't settled, and came out 2.62 eV above the valence-band top and 1.82 eV below the conduction-band bottom. No positive state was found to be stable in the gap.", "Counting from the valence-band top, the study from r²SCAN's energies, in the same gap, has (0/−1) at 2.09 eV; (−1/−2) at 2.78 eV. Not all of that study's levels are settled.", "At a charge of 0, its nearest O (at first 1.53 Å away) moves about 0.15 Å inwards. At a charge of −1, with one unpaired electron and 92% of the atoms' spin on two O, its nearest O (at first 1.53 Å away) moves about 0.15 Å inwards. At a charge of −2, its nearest O (at first 1.53 Å away) moves about 0.1 Å inwards.", "At a charge of −2, HSE06 leaves a force of 0.8 eV/Å, net of any in the perfect cell, on an atom, so that state might gain up to some tenths of an eV by relaxing.", "HSE06 often makes so wide a gap too narrow, by a few tenths of an eV or, in the widest, by over 2 eV, so levels may lie further from one edge or both than is given, and one just inside the true gap may be missed."]}, "run_times": {"this_property": ["Our DFT code, r²SCAN single point (8 atoms, 192 k-points): 2 s on 4 vCPUs (AMD EPYC).", "Our DFT code, HSE06 single point with band energies (8 atoms, 192 k-points, bands at 1 k-point): 17 s on 16 vCPUs (AMD EPYC).", "Our DFT code, r²SCAN single point with band energies (8 atoms, 324 k-points, bands at 4 k-points): 4 s on 4 vCPUs (AMD EPYC).", "Our DFT code, r²SCAN DFPT Γ-point phonons, permittivity and Born charges with their ground state (8 atoms, 324 k-points, 400-point k-mesh for the field's response in a reduced basis): 61 s on 16 vCPUs (Intel Xeon).", "pydefect, finite-size charge corrections, 11 runs: 2 to 3 s each on 4 vCPUs, summing to 29 s.", "Its runs, timed or not, include those on the perfect crystal, and the semilocal search for the defect's structures."]}}